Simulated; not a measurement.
{"material": "amorphous SiO₂/largely crystalline HfO₂ with an oxide layer of 75% B and 25% Ga", "family": "dipole layers between amorphous silica and largely crystalline hafnia", "design": {"dopant": "B", "codopant": "Ga", "share": 25}, "added_cations_1e14_per_cm2": {"B": 5.44, "Ga": 1.81}, "method": "Learned potentials made this structure. NEP89 quenched the two films, and PET-MAD relaxed them, and then, with every mass set to 25 u, melted the middle of the stack at 5000 K, held it at 3200 K for 4.5 ps, cooled it to 1400 K in 9 ps and then to 100 K, and relaxed it. r²SCAN at 500 eV (PAW, Γ point, dipole correction) then relaxed it for up to 12 steps, towards 0.12 eV/Å. Atoms tagged 0 stayed where the potentials put them, and those tagged 2 moved as one body. The undoped stacks' and crystalline oxides' values were calculated beforehand in the DFT code, with the same PAW files. A threshold shift is the vacuum step of a blank, which is the same stack with a layer of HfO₂, less this stack's.", "check_against_measurements": "This method missed its check: for six elements, differences between mean shifts were 0.32 V off, where 0.25 was allowed and predicting no change gives 0.44. That supports a large change's direction, and not its size. The other quantities are unchecked. No measured shift was compared for B. No measured shift was compared for Ga.", "limits": "There is no silicon channel, gate metal or fixed charge, and the layer was put at the interface by hand. The potentials have no explicit long-range electrostatics. PET-MAD's energies favour large dipoles more than r²SCAN's do, so it probably exaggerates differences between layers. The slab's free faces can set its gap. The melt's height is fixed by an assumed volume for each oxide, which the added thickness mostly repeats.", "note": "This is one small glass. Its step scatters from glass to glass by 0.6 to 1.2 V, depending on the layer, so only the mean of many is a prediction. A state's shares are as the DFT code divides it among the atoms, and another division would give other shares.", "zero_of_the_shifts": "The blank only adds HfO₂ to HfO₂, which should shift nothing, yet its vacuum step lies 0.26 ± 0.05 V from that of the stack with no layer, for an unknown cause. So the zero of these shifts is unsure by about that much, and those from the blank were mostly more negative than the measured ones.", "threshold_shift_of_all_cells_V": {"mean": 0.026, "standard_error": 0.08, "cells": 128, "mean_from_the_stack_with_no_layer": 0.29}, "r2SCAN": {"vacuum_step_hafnia_less_silica_eV": -1.085, "slab_gap_eV": 4.544, "highest_filled_state_shares": {"O": 0.95, "Si": 0.0, "Hf": 0.05, "B": 0.0, "Ga": 0.0}, "lowest_empty_state_shares": {"O": 0.38, "Si": 0.0, "Hf": 0.61, "B": 0.0, "Ga": 0.0}, "threshold_shift_V": -0.284, "largest_force_left_eV_per_angstrom": 0.025, "dopants": {"B": {"effective_coordination_number": 2.9, "oxygen_bond_angstrom": 1.369, "share_of_its_oxygens_on_Si": 0.2, "share_of_its_oxygens_on_Hf": 0.53}, "Ga": {"effective_coordination_number": 3.85, "oxygen_bond_angstrom": 1.832, "share_of_its_oxygens_on_Si": 0.5, "share_of_its_oxygens_on_Hf": 0.38}}, "Si_O_Si_bridges": 44, "oxygens_on_one_Si": 8, "O_O_bonds": 0}, "structure_from_the_learned_potentials": {"cell_angstrom": [10.5, 10.5, 29.0], "elements": "O O Si O O O O Si Si O O Si O O O Si O O Si Si Si O O Si O O O Si O O Si Si O O O O O Si Si O O O Si Si O O Si O O Si O O O O O O O O O Si O Si Si O O O O Si Si O O Si Hf O O O Hf Hf O O O Hf O Hf O Hf Hf O O Hf Hf O O O O Hf O O O O Hf Hf O Hf Hf O O O O O O O O O Hf Hf Hf Hf O O O O O Hf O O Hf O O O O Hf O O O Hf Hf O O O Hf O O O O O B O O B O B Ga Ga O B O O O O O B O B", "tags": "10001011101011000110110111110011001110110101000100010101111001010000100011221212111121222222212221121212211211221112122212211111111212221122122111111111111111111111", "positions_angstrom": [[9.752, 2.61, 10.918], [0.514, 7.755, 8.219], [7.578, 5.099, 6.257], [5.448, 2.96, 7.611], [0.052, 0.089, 11.229], [6.96, 9.418, 6.04], [8.935, 7.756, 11.775], [8.72, 3.702, 11.469], [2.562, 0.589, 9.63], [1.35, 4.02, 5.673], [2.207, 5.774, 13.921], [0.034, 3.964, 6.657], [1.293, 1.596, 9.548], [4.118, 9.169, 12.87], [3.249, 5.728, 5.903], [6.077, 6.374, 8.511], [7.47, 6.648, 5.683], [9.795, 6.229, 9.855], [10.323, 1.255, 10.184], [3.808, 7.034, 6.667], [6.235, 3.376, 10.485], [6.489, 1.821, 10.519], [5.039, 7.69, 5.838], [5.329, 1.011, 14.893], [0.889, 6.562, 11.895], [7.955, 10.073, 10.735], [7.682, 4.04, 10.233], [5.18, 5.806, 11.61], [6.71, 7.757, 7.944], [0.316, 5.029, 7.849], [6.67, 0.275, 10.016], [2.722, 9.3, 12.079], [4.504, 6.445, 8.041], [2.979, 3.756, 7.744], [8.116, 5.551, 15.499], [2.769, 0.166, 11.192], [9.284, 5.081, 12.09], [4.164, 3.02, 8.568], [9.822, 6.471, 11.449], [9.046, 9.911, 13.324], [4.05, 3.232, 5.42], [1.961, 5.992, 9.588], [5.555, 2.891, 6.005], [8.248, 9.196, 12.133], [9.461, 0.794, 8.851], [3.743, 1.508, 8.977], [9.966, 0.881, 7.322], [5.42, 10.074, 10.789], [0.534, 10.145, 7.009], [2.902, 4.169, 6.153], [2.411, 9.718, 8.748], [5.934, 6.258, 10.197], [6.595, 4.036, 5.493], [5.811, 4.175, 11.949], [0.008, 2.388, 7.045], [5.613, 0.752, 13.291], [6.754, 8.918, 12.718], [3.578, 5.646, 11.491], [2.726, 8.081, 11.017], [0.559, 6.25, 8.86], [9.084, 4.483, 6.092], [5.49, 9.874, 12.428], [1.488, 8.949, 7.663], [4.829, 3.802, 9.812], [8.576, 0.774, 6.512], [6.12, 1.372, 5.83], [6.996, 5.216, 7.793], [7.029, 0.372, 6.766], [2.299, 6.54, 11.066], [2.605, 8.134, 6.777], [6.599, 0.377, 8.39], [6.583, 7.89, 6.32], [3.704, 8.99, 16.723], [0.46, 7.864, 18.412], [6.552, 5.532, 23.572], [1.633, 0.284, 21.766], [4.23, 0.199, 19.437], [2.744, 9.031, 22.047], [7.964, 3.805, 17.826], [9.41, 3.782, 21.567], [8.066, 0.62, 17.871], [1.708, 1.781, 18.001], [1.534, 8.892, 16.532], [9.199, 3.798, 19.44], [4.11, 2.034, 23.536], [4.164, 3.803, 19.348], [0.158, 0.28, 23.153], [4.163, 0.284, 21.572], [9.358, 2.033, 23.527], [2.747, 2.034, 22.056], [7.994, 5.531, 22.044], [9.357, 5.536, 23.523], [6.554, 9.027, 23.572], [2.968, 1.946, 19.865], [1.301, 2.032, 23.58], [5.409, 0.278, 23.157], [4.16, 3.781, 21.572], [1.907, 3.488, 14.378], [5.623, 6.782, 16.15], [6.879, 3.779, 21.765], [4.353, 7.306, 19.44], [5.407, 7.279, 23.15], [7.976, 6.98, 17.886], [5.408, 3.78, 23.157], [7.996, 2.031, 22.049], [5.381, 5.484, 18.897], [3.154, 9.023, 20.028], [1.63, 3.782, 21.766], [2.597, 3.816, 18.058], [8.546, 9.049, 19.89], [9.408, 7.28, 21.56], [6.88, 0.28, 21.762], [8.169, 5.491, 20.024], [0.024, 5.357, 19.079], [6.858, 2.133, 17.485], [0.155, 3.782, 23.155], [1.412, 7.32, 14.862], [2.744, 5.533, 22.05], [1.3, 5.534, 23.574], [9.412, 0.285, 21.565], [3.119, 0.271, 17.789], [4.158, 7.279, 21.566], [6.553, 2.028, 23.576], [6.753, 5.587, 17.182], [5.053, 9.024, 18.423], [5.341, 2.029, 18.876], [9.273, 0.406, 19.331], [8.165, 2.076, 19.995], [0.864, 1.468, 13.869], [3.013, 5.583, 19.927], [0.497, 10.272, 18.245], [0.155, 7.281, 23.147], [3.177, 7.21, 17.888], [1.627, 7.282, 21.755], [4.11, 9.029, 23.522], [7.994, 9.03, 22.042], [9.211, 7.173, 19.346], [1.154, 6.026, 16.308], [6.878, 7.281, 21.755], [1.302, 9.028, 23.572], [1.712, 5.77, 18.125], [9.359, 9.032, 23.517], [4.108, 5.534, 23.527], [5.505, 6.502, 13.0], [3.384, 7.756, 15.111], [6.126, 3.794, 14.323], [8.967, 6.333, 15.027], [1.291, 2.035, 16.149], [1.528, 9.146, 13.202], [0.819, 9.016, 17.731], [3.976, 4.685, 14.931], [6.613, 3.69, 13.129], [4.678, 6.499, 14.639], [0.207, 0.034, 13.056], [0.04, 2.233, 19.003], [2.65, 4.591, 14.431], [4.379, 2.321, 15.093], [6.67, 1.34, 15.716], [5.589, 3.806, 16.619], [7.796, 3.154, 12.722], [9.83, 7.118, 14.534], [5.002, 3.584, 15.293], [4.629, 10.2, 15.528], [1.367, 2.288, 14.797]]}, "structure_after_r2SCAN": {"cell_angstrom": [10.5, 10.5, 29.0], "elements": "O O Si O O O O Si Si O O Si O O O Si O O Si Si Si O O Si O O O Si O O Si Si O O O O O Si Si O O O Si Si O O Si O O Si O O O O O O O O O Si O Si Si O O O O Si Si O O Si Hf O O O Hf Hf O O O Hf O Hf O Hf Hf O O Hf Hf O O O O Hf O O O O Hf Hf O Hf Hf O O O O O O O O O Hf Hf Hf Hf O O O O O Hf O O Hf O O O O Hf O O O Hf Hf O O O Hf O O O O O B O O B O B Ga Ga O B O O O O O B O B", "tags": "10001011101011000110110111110011001110110101000100010101111001010000100011221212111121222222212221121212211211221112122212211111111212221122122111111111111111111111", "positions_angstrom": [[9.765, 2.565, 10.949], [0.514, 7.755, 8.219], [7.578, 5.099, 6.257], [5.448, 2.96, 7.611], [0.105, 0.025, 11.158], [6.96, 9.418, 6.04], [8.973, 7.736, 11.82], [8.79, 3.707, 11.508], [2.56, 0.598, 9.609], [1.35, 4.02, 5.673], [2.503, 5.8, 13.747], [0.034, 3.964, 6.657], [1.293, 1.608, 9.524], [4.204, 9.356, 12.889], [3.249, 5.728, 5.903], [6.077, 6.374, 8.511], [7.47, 6.648, 5.683], [9.82, 6.231, 9.875], [10.34, 1.237, 10.175], [3.808, 7.034, 6.667], [6.3, 3.347, 10.513], [6.639, 1.812, 10.51], [5.039, 7.69, 5.838], [5.647, 1.094, 14.799], [0.972, 6.632, 11.866], [8.015, 10.022, 10.701], [7.731, 4.068, 10.296], [5.224, 5.76, 11.553], [6.71, 7.757, 7.944], [0.316, 5.029, 7.849], [6.744, 0.264, 10.002], [2.845, 9.331, 12.049], [4.504, 6.445, 8.041], [2.979, 3.756, 7.744], [8.487, 5.492, 15.241], [2.802, 0.179, 11.154], [9.432, 5.064, 12.102], [4.164, 3.02, 8.568], [9.896, 6.483, 11.466], [9.135, 9.96, 13.281], [4.05, 3.232, 5.42], [1.984, 6.044, 9.56], [5.555, 2.891, 6.005], [8.316, 9.203, 12.131], [9.461, 0.794, 8.851], [3.743, 1.508, 8.977], [9.966, 0.881, 7.322], [5.483, 10.101, 10.776], [0.534, 10.145, 7.009], [2.902, 4.169, 6.153], [2.411, 9.718, 8.748], [5.985, 6.221, 10.166], [6.595, 4.036, 5.493], [5.845, 4.132, 11.985], [0.008, 2.388, 7.045], [5.801, 0.91, 13.169], [6.824, 8.982, 12.741], [3.638, 5.574, 11.38], [2.93, 8.052, 11.062], [0.559, 6.25, 8.86], [9.084, 4.483, 6.092], [5.597, 9.972, 12.416], [1.488, 8.949, 7.663], [4.89, 3.742, 9.828], [8.576, 0.774, 6.512], [6.12, 1.372, 5.83], [6.996, 5.216, 7.793], [7.029, 0.372, 6.766], [2.387, 6.543, 11.04], [2.605, 8.134, 6.777], [6.599, 0.377, 8.39], [6.583, 7.89, 6.32], [4.098, 8.994, 16.499], [0.9, 7.857, 18.194], [7.027, 5.51, 23.25], [2.108, 0.262, 21.444], [4.656, 0.198, 19.145], [3.219, 9.009, 21.726], [8.394, 3.788, 17.516], [9.885, 3.76, 21.246], [8.573, 0.519, 17.534], [2.128, 1.78, 17.72], [1.901, 8.898, 16.297], [9.659, 3.792, 19.14], [4.585, 2.012, 23.215], [4.67, 3.799, 18.821], [0.633, 0.258, 22.832], [4.638, 0.263, 21.25], [9.834, 2.011, 23.206], [3.222, 2.012, 21.735], [8.469, 5.509, 21.723], [9.832, 5.514, 23.202], [7.028, 9.005, 23.251], [3.419, 1.947, 19.518], [1.776, 2.01, 23.259], [5.884, 0.256, 22.836], [4.636, 3.759, 21.251], [2.131, 3.507, 14.145], [6.01, 6.719, 15.963], [7.354, 3.757, 21.444], [4.799, 7.293, 19.146], [5.882, 7.257, 22.829], [8.431, 6.994, 17.564], [5.883, 3.758, 22.836], [8.471, 2.009, 21.728], [5.897, 5.556, 18.695], [3.576, 9.004, 19.715], [2.105, 3.76, 21.445], [2.976, 3.8, 17.719], [8.974, 9.027, 19.587], [9.883, 7.258, 21.239], [7.355, 0.258, 21.441], [8.603, 5.469, 19.692], [0.464, 5.344, 18.819], [7.385, 2.047, 17.353], [0.63, 3.76, 22.834], [1.709, 7.372, 14.686], [3.219, 5.511, 21.729], [1.775, 5.512, 23.253], [9.887, 0.263, 21.244], [3.517, 0.259, 17.497], [4.633, 7.257, 21.245], [7.028, 2.006, 23.255], [7.201, 5.582, 16.984], [5.489, 9.023, 18.142], [5.833, 1.914, 18.662], [9.733, 0.372, 19.046], [8.577, 2.054, 19.631], [1.034, 1.53, 13.609], [3.491, 5.543, 19.583], [0.95, 10.259, 18.036], [0.63, 7.259, 22.826], [3.603, 7.191, 17.597], [2.102, 7.26, 21.434], [4.585, 9.008, 23.201], [8.469, 9.008, 21.721], [9.648, 7.158, 19.05], [1.456, 6.03, 16.091], [7.353, 7.259, 21.434], [1.777, 9.006, 23.251], [2.144, 5.753, 17.859], [9.834, 9.01, 23.196], [4.583, 5.512, 23.206], [5.606, 6.513, 12.882], [3.702, 7.767, 14.918], [6.258, 3.949, 14.405], [9.296, 6.371, 14.87], [1.568, 2.001, 15.892], [1.638, 9.148, 13.15], [1.24, 9.007, 17.512], [4.101, 4.692, 15.0], [6.694, 3.755, 13.184], [4.922, 6.435, 14.564], [0.308, 0.031, 12.985], [0.476, 2.218, 18.74], [2.854, 4.613, 14.316], [4.612, 2.32, 15.127], [7.017, 1.512, 15.524], [5.675, 3.822, 16.748], [7.87, 3.213, 12.783], [10.112, 7.237, 14.439], [5.135, 3.616, 15.368], [5.128, 10.186, 15.367], [1.584, 2.305, 14.557]]}, "run_times": ["melt and quench of 2 cells with the learned potential PET-MAD, 64 runs (164 atoms): 2,203 to 5,410 s each on 4 vCPUs (AMD EPYC, Intel Xeon).", "r²SCAN relaxation, 128 runs (164 atoms): 99 to 746 s each on 16 vCPUs (AMD EPYC, Intel Xeon).", "HSE06 single point, 4 runs (164 atoms): 382 to 985 s each on 16 vCPUs (AMD EPYC, Intel Xeon)."]}